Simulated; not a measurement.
{"material": "amorphous SiO₂/largely crystalline HfO₂ with an oxide layer of Te", "family": "dipole layers between amorphous silica and largely crystalline hafnia", "design": {"dopant": "Te", "codopant": null, "share": 50}, "added_cations_1e14_per_cm2": {"Te": 7.26}, "method": "Learned potentials made this structure. NEP89 quenched the two films, and PET-MAD relaxed them, and then, with every mass set to 25 u, melted the middle of the stack at 5000 K, held it at 3200 K for 4.5 ps, cooled it to 1400 K in 9 ps and then to 100 K, and relaxed it. r²SCAN at 500 eV (PAW, Γ point, dipole correction) then relaxed it for up to 12 steps, towards 0.12 eV/Å. Atoms tagged 0 stayed where the potentials put them, and those tagged 2 moved as one body. The undoped stacks' and crystalline oxides' values were calculated beforehand in the DFT code, with the same PAW files. A threshold shift is the vacuum step of a blank, which is the same stack with a layer of HfO₂, less this stack's.", "check_against_measurements": "This method missed its check: for six elements, differences between mean shifts were 0.32 V off, where 0.25 was allowed and predicting no change gives 0.44. That supports a large change's direction, and not its size. The other quantities are unchecked. No measured shift was compared for Te.", "limits": "There is no silicon channel, gate metal or fixed charge, and the layer was put at the interface by hand. The potentials have no explicit long-range electrostatics. PET-MAD's energies favour large dipoles more than r²SCAN's do, so it probably exaggerates differences between layers. The slab's free faces can set its gap. The melt's height is fixed by an assumed volume for each oxide, which the added thickness mostly repeats.", "note": "This is one small glass. Its step scatters from glass to glass by 0.6 to 1.2 V, depending on the layer, so only the mean of many is a prediction. A state's shares are as the DFT code divides it among the atoms, and another division would give other shares.", "zero_of_the_shifts": "The blank only adds HfO₂ to HfO₂, which should shift nothing, yet its vacuum step lies 0.26 ± 0.05 V from that of the stack with no layer, for an unknown cause. So the zero of these shifts is unsure by about that much, and those from the blank were mostly more negative than the measured ones.", "threshold_shift_of_all_cells_V": {"mean": -0.907, "standard_error": 0.072, "cells": 128, "mean_from_the_stack_with_no_layer": -0.642}, "r2SCAN": {"vacuum_step_hafnia_less_silica_eV": -0.318, "slab_gap_eV": 3.361, "highest_filled_state_shares": {"O": 0.94, "Si": 0.0, "Hf": 0.05, "Te": 0.0}, "lowest_empty_state_shares": {"O": 0.49, "Si": 0.01, "Hf": 0.03, "Te": 0.47}, "threshold_shift_V": -1.605, "largest_force_left_eV_per_angstrom": 0.117, "dopants": {"Te": {"effective_coordination_number": 3.15, "oxygen_bond_angstrom": 1.917, "share_of_its_oxygens_on_Si": 0.31, "share_of_its_oxygens_on_Hf": 0.54}}, "Si_O_Si_bridges": 43, "oxygens_on_one_Si": 10, "O_O_bonds": 0}, "structure_from_the_learned_potentials": {"cell_angstrom": [10.5, 10.5, 30.0], "elements": "O O O O O Si O Si O O O O Si O Si O Si O Si O O O O Si O Si Si Si O Si O O O Si O Si Si O Si Si O O Si O O Si O Si O O O O O O O Si Si O O O O Si O O O O O O Si O O Si O O O O Hf O Hf Hf Hf Hf O O O O O O O Hf O O O O O O Hf O Hf Hf O O O O O O Hf O O O O Hf O Hf O O O Hf O Hf O O O O Hf O O O O O Hf Hf Hf O O Hf Hf O O Hf O Hf Hf Hf O O O O O Te O Te O Te O O O Te O Te O O Te O O O Te Te", "tags": "111010001010100110011111111010010001111111010010001100111010000001000010112111222221212221211121221211112122112121212222221122122212111112112112111111111111111111111111", "positions_angstrom": [[3.551, 2.023, 9.783], [2.92, 7.815, 10.107], [0.25, 8.119, 19.452], [7.817, 4.798, 8.11], [10.145, 4.509, 12.586], [1.522, 1.25, 6.359], [5.402, 3.393, 7.853], [4.64, 0.647, 6.49], [7.855, 0.412, 14.504], [2.52, 8.545, 5.539], [4.068, 4.636, 9.895], [1.077, 5.396, 6.84], [4.953, 1.246, 9.573], [9.558, 6.74, 8.071], [8.636, 4.002, 6.954], [9.302, 0.983, 9.236], [3.858, 7.646, 11.43], [3.071, 0.876, 6.245], [10.462, 2.067, 8.713], [5.438, 7.997, 11.091], [3.692, 6.123, 11.99], [8.1, 6.887, 10.143], [3.462, 8.667, 12.676], [0.16, 5.186, 11.195], [7.34, 9.778, 9.986], [2.994, 1.968, 12.953], [6.082, 9.485, 10.962], [1.106, 8.886, 6.257], [6.255, 2.075, 10.024], [4.436, 5.568, 5.858], [0.708, 10.421, 5.797], [0.888, 2.23, 10.048], [4.964, 9.688, 5.857], [10.241, 6.297, 6.652], [1.336, 2.779, 5.754], [7.556, 0.679, 12.977], [3.272, 4.684, 11.307], [8.389, 7.772, 12.594], [2.201, 1.209, 10.222], [8.81, 10.418, 10.362], [3.488, 3.405, 12.303], [9.639, 4.822, 9.951], [2.011, 4.146, 6.386], [8.738, 0.642, 11.831], [1.316, 8.785, 7.883], [4.153, 4.334, 8.338], [1.69, 4.792, 10.935], [5.995, 3.208, 6.329], [0.04, 7.7, 5.874], [4.352, 5.691, 7.479], [0.025, 6.797, 11.336], [9.4, 8.236, 17.285], [7.597, 3.036, 6.223], [9.241, 5.176, 5.985], [2.398, 10.241, 9.537], [10.231, 4.699, 14.228], [9.162, 7.662, 11.181], [9.753, 3.099, 7.695], [9.698, 9.074, 10.557], [5.626, 4.54, 5.464], [3.855, 8.33, 7.778], [4.02, 8.399, 6.148], [4.667, 7.1, 5.412], [5.421, 1.825, 5.725], [1.115, 1.322, 7.904], [4.865, 10.419, 10.504], [2.792, 3.655, 7.739], [5.012, 0.698, 8.075], [2.661, 8.774, 8.801], [3.067, 4.83, 5.344], [2.224, 1.079, 11.834], [8.626, 5.834, 9.04], [5.682, 0.489, 20.98], [0.491, 2.795, 17.423], [2.171, 2.204, 24.654], [3.257, 9.465, 15.378], [1.656, 1.87, 18.853], [6.886, 2.163, 12.789], [7.42, 8.602, 24.227], [2.169, 6.016, 23.132], [0.42, 8.603, 24.23], [0.421, 3.352, 24.23], [7.421, 7.129, 22.84], [10.37, 2.804, 19.778], [0.42, 9.854, 22.645], [3.924, 6.169, 19.017], [0.421, 1.881, 22.84], [5.671, 7.457, 24.654], [0.421, 4.604, 22.647], [3.786, 9.872, 20.485], [9.168, 9.896, 24.601], [10.097, 3.277, 14.928], [2.182, 5.806, 21.015], [9.097, 5.816, 14.629], [9.169, 2.204, 24.653], [5.45, 3.147, 17.478], [3.921, 8.602, 24.231], [7.419, 1.879, 22.839], [4.008, 9.992, 17.268], [5.67, 6.016, 23.132], [2.923, 8.982, 18.677], [2.381, 3.509, 19.768], [5.545, 5.944, 20.953], [4.092, 0.743, 18.91], [2.17, 7.455, 24.656], [8.119, 1.883, 16.841], [5.669, 0.766, 23.129], [9.17, 7.455, 24.655], [5.234, 8.37, 17.664], [0.647, 5.7, 18.906], [3.918, 4.602, 22.648], [0.517, 9.731, 20.588], [7.42, 9.853, 22.644], [9.266, 6.683, 18.988], [3.918, 9.852, 22.646], [5.045, 3.088, 20.441], [2.168, 9.897, 24.604], [2.169, 0.767, 23.13], [0.42, 7.13, 22.841], [9.17, 0.767, 23.128], [5.67, 2.206, 24.654], [5.669, 4.648, 24.606], [7.659, 2.692, 19.504], [2.263, 8.513, 20.95], [7.42, 3.351, 24.23], [3.92, 1.88, 22.841], [7.826, 7.961, 19.725], [3.92, 7.128, 22.843], [7.418, 4.603, 22.647], [2.167, 4.647, 24.607], [5.892, 1.955, 19.146], [9.17, 6.016, 23.131], [8.989, 3.144, 18.206], [2.309, 1.034, 17.044], [10.302, 0.11, 15.91], [0.831, 1.849, 15.706], [4.004, 4.665, 20.574], [9.17, 4.645, 24.603], [2.035, 0.658, 20.766], [2.114, 7.147, 19.332], [5.67, 9.897, 24.603], [0.544, 4.524, 20.534], [7.327, 9.777, 20.455], [3.92, 3.351, 24.231], [6.63, 7.47, 14.827], [9.432, 5.795, 20.844], [2.089, 2.201, 14.236], [5.641, 0.336, 16.268], [5.372, 8.552, 20.327], [4.54, 9.662, 14.0], [3.686, 4.793, 15.959], [7.298, 3.204, 11.211], [8.546, 5.072, 18.032], [0.423, 9.313, 17.19], [6.445, 4.449, 15.0], [6.518, 10.008, 12.443], [0.293, 0.14, 18.694], [5.614, 4.796, 16.589], [6.245, 4.621, 11.516], [7.543, 0.118, 16.494], [7.003, 0.156, 18.685], [9.16, 0.016, 20.954], [5.743, 7.106, 19.119], [1.202, 5.355, 14.649], [4.232, 0.963, 13.435], [2.014, 6.918, 17.019], [2.656, 6.331, 15.405], [7.434, 6.312, 13.693]]}, "structure_after_r2SCAN": {"cell_angstrom": [10.5, 10.5, 30.0], "elements": "O O O O O Si O Si O O O O Si O Si O Si O Si O O O O Si O Si Si Si O Si O O O Si O Si Si O Si Si O O Si O O Si O Si O O O O O O O Si Si O O O O Si O O O O O O Si O O Si O O O O Hf O Hf Hf Hf Hf O O O O O O O Hf O O O O O O Hf O Hf Hf O O O O O O Hf O O O O Hf O Hf O O O Hf O Hf O O O O Hf O O O O O Hf Hf Hf O O Hf Hf O O Hf O Hf Hf Hf O O O O O Te O Te O Te O O O Te O Te O O Te O O O Te Te", "tags": "111010001010100110011111111010010001111111010010001100111010000001000010112111222221212221211121221211112122112121212222221122122212111112112112111111111111111111111111", "positions_angstrom": [[3.548, 2.035, 9.768], [2.918, 7.823, 10.104], [-0.05, 8.468, 19.31], [7.817, 4.798, 8.11], [10.032, 4.618, 12.52], [1.522, 1.25, 6.359], [5.402, 3.393, 7.853], [4.64, 0.647, 6.49], [7.636, 0.553, 14.49], [2.52, 8.545, 5.539], [4.047, 4.659, 9.886], [1.077, 5.396, 6.84], [4.942, 1.244, 9.569], [9.558, 6.74, 8.071], [8.636, 4.002, 6.954], [9.293, 1.007, 9.247], [3.865, 7.684, 11.428], [3.071, 0.876, 6.245], [10.462, 2.067, 8.713], [5.442, 8.004, 11.064], [3.707, 6.157, 11.985], [8.095, 6.916, 10.105], [3.479, 8.727, 12.648], [0.144, 5.26, 11.169], [7.322, 9.8, 9.982], [2.95, 2.038, 12.931], [6.061, 9.499, 10.949], [1.106, 8.886, 6.257], [6.262, 2.056, 9.978], [4.436, 5.568, 5.858], [0.708, 10.421, 5.797], [0.894, 2.253, 10.033], [4.964, 9.688, 5.857], [10.241, 6.297, 6.652], [1.336, 2.779, 5.754], [7.447, 0.769, 12.949], [3.257, 4.732, 11.3], [8.314, 7.824, 12.54], [2.201, 1.218, 10.215], [8.783, 10.449, 10.376], [3.489, 3.449, 12.267], [9.662, 4.846, 9.916], [2.011, 4.146, 6.386], [8.674, 0.679, 11.84], [1.316, 8.785, 7.883], [4.153, 4.334, 8.338], [1.673, 4.851, 10.952], [5.995, 3.208, 6.329], [0.04, 7.7, 5.874], [4.352, 5.691, 7.479], [0.01, 6.866, 11.295], [9.136, 8.511, 17.126], [7.597, 3.036, 6.223], [9.241, 5.176, 5.985], [2.39, 10.248, 9.527], [10.016, 4.833, 14.153], [9.126, 7.705, 11.155], [9.753, 3.099, 7.695], [9.681, 9.122, 10.56], [5.626, 4.54, 5.464], [3.855, 8.33, 7.778], [4.02, 8.399, 6.148], [4.667, 7.1, 5.412], [5.421, 1.825, 5.725], [1.115, 1.322, 7.904], [4.833, 10.412, 10.474], [2.792, 3.655, 7.739], [5.012, 0.698, 8.075], [2.661, 8.774, 8.801], [3.067, 4.83, 5.344], [2.21, 1.107, 11.822], [8.626, 5.834, 9.04], [5.394, 0.888, 20.82], [0.285, 3.074, 17.248], [1.864, 2.615, 24.492], [3.066, 9.684, 15.25], [1.447, 2.226, 18.718], [6.825, 2.264, 12.672], [7.113, 9.013, 24.066], [1.862, 6.427, 22.97], [0.113, 9.014, 24.068], [0.113, 3.762, 24.068], [7.113, 7.54, 22.678], [10.149, 3.152, 19.616], [0.112, 10.264, 22.483], [3.646, 6.571, 18.865], [0.114, 2.291, 22.678], [5.364, 7.868, 24.492], [0.114, 5.014, 22.485], [3.492, 10.253, 20.34], [8.861, 10.307, 24.439], [9.832, 3.386, 14.771], [1.883, 6.192, 20.849], [8.858, 5.924, 14.524], [8.862, 2.615, 24.491], [5.176, 3.484, 17.375], [3.614, 9.013, 24.069], [7.112, 2.29, 22.677], [3.714, 10.383, 17.135], [5.362, 6.426, 22.97], [2.679, 9.347, 18.54], [2.132, 3.891, 19.604], [5.24, 6.362, 20.797], [3.787, 1.163, 18.78], [1.862, 7.866, 24.494], [7.896, 2.143, 16.728], [5.362, 1.177, 22.967], [8.863, 7.866, 24.493], [4.978, 8.737, 17.514], [0.363, 6.057, 18.743], [3.611, 5.012, 22.486], [0.206, 10.096, 20.43], [7.112, 10.264, 22.482], [8.97, 7.004, 18.812], [3.611, 10.263, 22.484], [4.808, 3.515, 20.357], [1.86, 10.308, 24.442], [1.862, 1.178, 22.968], [0.113, 7.541, 22.679], [8.863, 1.178, 22.966], [5.363, 2.617, 24.492], [5.362, 5.058, 24.444], [7.422, 3.029, 19.346], [1.962, 8.898, 20.795], [7.113, 3.762, 24.068], [3.613, 2.29, 22.679], [7.56, 8.344, 19.549], [3.612, 7.539, 22.682], [7.11, 5.014, 22.485], [1.86, 5.057, 24.445], [5.622, 2.346, 19.086], [8.863, 6.427, 22.969], [8.771, 3.445, 18.05], [2.07, 1.285, 16.897], [10.097, 0.337, 15.732], [0.626, 2.059, 15.564], [3.723, 5.067, 20.429], [8.862, 5.056, 24.441], [1.726, 1.036, 20.601], [1.826, 7.516, 19.183], [5.363, 10.308, 24.441], [0.265, 4.896, 20.378], [7.038, 10.122, 20.331], [3.613, 3.762, 24.069], [6.396, 7.546, 14.647], [9.143, 6.152, 20.666], [1.978, 2.333, 14.148], [5.386, 0.664, 16.155], [5.086, 8.939, 20.161], [4.467, 9.772, 14.009], [3.47, 5.108, 15.864], [7.382, 3.177, 11.081], [8.298, 5.364, 17.854], [0.148, 9.596, 17.064], [6.174, 4.592, 14.853], [6.44, 10.07, 12.421], [0.024, 0.466, 18.513], [5.406, 5.079, 16.429], [6.431, 4.677, 11.227], [7.254, 0.393, 16.493], [6.686, 0.517, 18.557], [8.857, 0.393, 20.782], [5.466, 7.488, 18.955], [0.96, 5.459, 14.672], [4.2, 1.063, 13.407], [1.762, 7.211, 16.87], [2.381, 6.57, 15.285], [7.233, 6.387, 13.544]]}, "run_times": ["melt and quench of 2 cells with the learned potential PET-MAD, 64 runs (168 atoms): 2,813 to 6,024 s each on 4 vCPUs (AMD EPYC, Intel Xeon).", "r²SCAN relaxation, 128 runs (168 atoms): 122 to 810 s each on 16 vCPUs (AMD EPYC, Intel Xeon).", "HSE06 single point, 4 runs (168 atoms): 427 to 714 s each on 16 vCPUs (AMD EPYC, Intel Xeon)."]}